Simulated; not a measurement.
{"film": "amorphous In–Zn oxide (In:Zn = 1:1)", "defect": "an oxygen vacancy", "method": "Plane-wave PAW DFT in VASP 6.6.1, with the potentials In_d, Ga_d_GW, Zn, O and H, at 450 eV, in a periodic amorphous cell of about 72 metal atoms, made self-consistent at the one k-point (¼, ¼, ¼). Each run begins with a rough one in PBEsol, which in a charged cell gives a BRMIX warning, as it starts from neutral atoms. Every run is a single point at a structure that r²SCAN relaxed in our DFT code, in a cell that a learned potential had quenched. A defect's structure is a minimum from a search about one site. It needn't be the lowest there, nor its charge the stable one. The cell has one defect for about 100 O, and a uniform background cancels any charge. Its O are matched to the perfect film's by the least movement, which also names any vacant site, and a distance from the defect is from the nearest of that site and its H. r²SCAN and LAK are meta-GGAs, and HSE06 is a screened hybrid. A hyperfine coupling, as ESR or ENDOR sees it, is between the cell's one unpaired electron and a nucleus, with the atoms at rest, scalar relativity and no spin–orbit coupling. It has an isotropic (Fermi contact) part and a dipolar one, and its principal values include both. The core's polarisation is included for O, and left out for the metals. The nuclear g-factors are 5.586 for ¹H, −0.758 for ¹⁷O, 1.231 for ¹¹⁵In, 1.344 for ⁶⁹Ga and 0.350 for ⁶⁷Zn, from PySCF's table. An atom's spin is that within its own sphere, so the atoms' spins add up to less than one, and H's small sphere holds only about 37% of a neutral H atom's. The spread is the share of the atoms over which the spin lies, by the participation ratio of their spins' sizes. The pattern's standard deviation is that in field of all the ESR lines together, resolved splittings included, from the couplings of all the cell's In, Ga and H, taken as those isotopes, over all directions, at a g of 2 and in a much greater field. It isn't one line's width, and where one nucleus gives most of it, ESR may see separate lines. In, Ga and Zn count as bonded to O within 2.65, 2.35 and 2.5 Å, and to H within 2.45, 2.2 and 2.25, and H to O within 1.3.", "film's_making": "The film is modelled by 7 cubic, periodic and stoichiometric cells of 162 atoms, with no surface and no hydrogen of their own. A learned potential cooled each from a melt, at 10 K/ps from 1,900 to 700 K, at no pressure. 5 more of this film's cells were dropped for beginning to crystallise. r²SCAN relaxed the cells to zero pressure, though a cube keeps a shear stress of about 1 GPa, and aged them: it put a vacancy (neutral, and +2) or a proton at each O, or a hydride beside each metal atom, relaxed, undid that and relaxed again, and kept any form that was over 0.04 eV lower with no O–O or metal–metal bond. A wider search can still find lower ones. A sputtered or ALD film isn't made so, and its structure may differ.", "known_errors": "Such a form is almost never the stable one, and many sites have none. Of about 2,100, 99% lay over the mean of the two neighbouring charges in HSE06, and a neutral H atom by 1.7 to 3.2 eV. In eight small radicals in r²SCAN, each element's largest principal values were on average within 3% of those of PySCF with all electrons. In another, whose spin lies in a p orbital of O, r²SCAN's isotropic part there was 50% too large, and HSE06's 4%. At a Zn with spin in its d shell, the core's term that is left out can exceed the isotropic coupling. In six defects' cells in r²SCAN, four k-points moved the largest isotropic coupling by at most 3%, though in three the gap closed, so a larger cell, which wasn't tried, might not hold the electron so. LAK's and HSE06's values are at r²SCAN's structure, and would differ at their own. No second code has repeated a film.", "lab_check": "Against the largest principal values at ten nuclei, of interstitial Zn in ZnSe, H in CaF₂, muonium in MgO and the radicals ZnH, GaO and InO, HSE06's median miss was 5%, with eight within 30%, which passes our bars of 15% and three quarters. r²SCAN's was 5%, and LAK's 6%. But the only Ga and In among them, in GaO and InO, were 46 and 68% too small in HSE06, 30 and 44% in r²SCAN, and 10 and 12% in LAK. We found no measured coupling of a vacancy, or in a film.", "series": "Hyperfine couplings: oxygen vacancies in amorphous In–Zn oxide (In:Zn = 1:1)", "cell": {"name": "cell 1, site 74", "atoms_with_no_defect": "In36 Zn36 O90", "side_Å": 12.82, "film's_density_g/cm³": 6.32}, "charge": "+1", "metals_about_the_vacant_site_in_the_perfect_film": "In2Zn", "atoms_within_4_Å_of_the_defect_or_described_below,_by_their_numbers_in_this_cell,_xyz_in_Å": "the vacant site: 0.00 0.00 0.00; In 10: 0.11 0.86 1.82; Zn 61: -1.59 0.59 -1.16; In 20: 1.47 -0.40 -1.67; O 91: -0.17 0.43 -2.63; O 90: -2.54 -0.99 -0.75; O 148: 0.06 -2.16 -1.96; O 74: -1.02 2.56 -1.01; O 143: -2.19 0.81 1.92; O 122: 2.30 -1.93 -0.40; O 81: 2.57 1.25 -1.17; In 30: 0.44 -3.09 -0.13; O 139: 0.09 -2.58 1.78; O 142: 2.24 1.73 1.94; O 106: -0.34 2.96 1.92; O 115: 0.88 -0.08 3.66; Zn 36: 3.49 1.33 0.52; In 26: -3.68 -0.94 0.96; Zn 44: -2.33 2.79 1.51; In 18: -2.05 -2.48 -2.32; Zn 48: 1.15 -1.96 3.27; In 28: -0.04 0.44 5.58; In 32: -0.75 3.52 3.97; In 29: -2.81 0.30 3.93", "about_this_form": ["In r²SCAN this form's highest filled level lies over the conduction edge or within 0.6 eV of it, so in a larger cell the band may take its electrons."], "electrons": "one more than O²⁻, OH⁻, H⁻ and H₂ need", "spin's_spread": {"r²SCAN": 0.039, "LAK": 0.036, "HSE06": 0.03}, "atom_with_the_most_spin_in_its_sphere": {"r²SCAN": "In 10", "LAK": "In 10", "HSE06": "In 10"}, "nuclei,_which_are_any_H_and_the_atoms_with_the_most_spin_or_contact_density": [{"nucleus": "¹¹⁵In of atom 10", "neighbours": "O at 2.15, 2.21, 2.30 and 2.31 Å; nearest metal Zn at 3.13 Å", "from_the_defect_Å": 2.02, "in_the_perfect_film": "O at 2.02, 2.15, 2.18, 2.24 and 2.30 Å; nearest metal Zn at 3.10 Å", "moved_from_there_Å": 0.04, "spin_in_s,_p_and_d": {"r²SCAN": "0.158 0.078 0.001", "LAK": "0.173 0.085 -0.003", "HSE06": "0.187 0.077 0.003"}, "isotropic_coupling_MHz": {"r²SCAN": 4940, "LAK": 5151, "HSE06": 5351}, "principal_values_MHz": {"r²SCAN": [4858, 4864, 5096], "LAK": [5062, 5069, 5323], "HSE06": [5264, 5270, 5519]}}, {"nucleus": "¹⁷O of atom 143", "neighbours_(and_how_many_O_each_metal_has)": "Zn at 2.03 Å (4 O), In at 2.17 Å (5 O), In at 2.31 Å (4 O), In at 2.49 Å (5 O)", "from_the_defect_Å": 3.02, "in_the_perfect_film": "Zn at 2.01 Å (4 O), In at 2.12 Å (5 O), In at 2.24 Å (5 O)", "moved_from_there_Å": 0.06, "spin_in_s,_p_and_d": {"r²SCAN": "0.007 0.056 0.000", "LAK": "0.007 0.060 0.000", "HSE06": "0.008 0.057 0.000"}, "isotropic_coupling_MHz": {"r²SCAN": -62.1, "LAK": -64.9, "HSE06": -66.1}, "principal_values_MHz": {"r²SCAN": [-51.4, -51.5, -83.5], "LAK": [-54.4, -54.5, -85.8], "HSE06": [-54.7, -54.9, -88.7]}}, {"nucleus": "¹⁷O of atom 142", "neighbours_(and_how_many_O_each_metal_has)": "Zn at 1.93 Å (5 O), Zn at 1.94 Å (4 O), In at 2.17 Å (5 O), In at 2.30 Å (4 O)", "from_the_defect_Å": 3.43, "in_the_perfect_film": "Zn at 1.93 Å (4 O), Zn at 1.93 Å (5 O), In at 2.15 Å (5 O), In at 2.30 Å (5 O)", "moved_from_there_Å": 0.06, "spin_in_s,_p_and_d": {"r²SCAN": "0.006 0.043 0.000", "LAK": "0.006 0.046 0.000", "HSE06": "0.006 0.041 0.000"}, "isotropic_coupling_MHz": {"r²SCAN": -51.4, "LAK": -53.5, "HSE06": -54.0}, "principal_values_MHz": {"r²SCAN": [-42.9, -43.0, -68.2], "LAK": [-44.9, -45.1, -70.4], "HSE06": [-45.6, -45.7, -70.8]}}, {"nucleus": "⁶⁷Zn of atom 61", "neighbours": "O at 1.89, 2.00, 2.05 and 2.06 Å; nearest metal In at 2.77 Å", "from_the_defect_Å": 2.06, "in_the_perfect_film": "O at 1.93, 1.96, 2.01 and 2.07 Å; nearest metal In at 2.95 Å", "moved_from_there_Å": 0.37, "spin_in_s,_p_and_d": {"r²SCAN": "0.000 0.001 0.008", "LAK": "-0.001 0.001 0.009", "HSE06": "0.001 0.002 0.006"}, "isotropic_coupling_MHz": {"r²SCAN": 0.7, "LAK": -3.6, "HSE06": 3.2}, "principal_values_MHz": {"r²SCAN": [0.9, -1.6, 2.9], "LAK": [-1.2, -3.4, -6.2], "HSE06": [1.2, 3.1, 5.4]}}, {"nucleus": "¹¹⁵In of atom 29", "neighbours": "O at 2.08, 2.10, 2.13, 2.17 and 2.21 Å; nearest metal In at 3.23 Å", "from_the_defect_Å": 4.84, "in_the_perfect_film": "O at 2.08, 2.11, 2.12, 2.14 and 2.21 Å; nearest metal In at 3.24 Å", "moved_from_there_Å": 0.03, "spin_in_s,_p_and_d": {"r²SCAN": "0.002 0.001 0.001", "LAK": "0.002 0.001 0.001", "HSE06": "0.002 0.001 0.001"}, "isotropic_coupling_MHz": {"r²SCAN": 64.2, "LAK": 50.1, "HSE06": 61.0}, "principal_values_MHz": {"r²SCAN": [61.5, 62.5, 68.6], "LAK": [47.2, 48.2, 54.9], "HSE06": [58.5, 59.0, 65.6]}}, {"nucleus": "¹¹⁵In of atom 28", "neighbours": "O at 2.15, 2.19, 2.20, 2.21, 2.21 and 2.29 Å; nearest metal Zn at 2.98 Å", "from_the_defect_Å": 5.6, "in_the_perfect_film": "O at 2.15, 2.19, 2.19, 2.20, 2.21 and 2.28 Å; nearest metal Zn at 3.02 Å", "moved_from_there_Å": 0.03, "spin_in_s,_p_and_d": {"r²SCAN": "0.002 0.001 0.001", "LAK": "0.002 0.001 0.001", "HSE06": "0.002 0.001 0.000"}, "isotropic_coupling_MHz": {"r²SCAN": 64.8, "LAK": 51.7, "HSE06": 64.1}, "principal_values_MHz": {"r²SCAN": [63.3, 63.5, 67.5], "LAK": [50.1, 50.3, 54.7], "HSE06": [62.5, 62.7, 67.1]}}, {"nucleus": "¹¹⁵In of atom 32", "neighbours": "O at 2.04, 2.13, 2.16, 2.25 and 2.33 Å; nearest metal Zn at 3.01 Å", "from_the_defect_Å": 5.35, "in_the_perfect_film": "O at 2.04, 2.13, 2.18, 2.21 and 2.32 Å; nearest metal Zn at 2.99 Å", "moved_from_there_Å": 0.04, "spin_in_s,_p_and_d": {"r²SCAN": "0.002 0.001 0.000", "LAK": "0.002 0.001 0.000", "HSE06": "0.002 0.001 0.000"}, "isotropic_coupling_MHz": {"r²SCAN": 64.2, "LAK": 52.0, "HSE06": 63.9}, "principal_values_MHz": {"r²SCAN": [62.9, 63.4, 66.4], "LAK": [50.7, 51.2, 54.3], "HSE06": [62.5, 63.0, 66.2]}}], "ESR_pattern's_standard_deviation_mT": {"whole": {"r²SCAN": 507.2, "LAK": 528.9, "HSE06": 549.4}, "without_the_nucleus_that_adds_most": {"r²SCAN": 15.9, "LAK": 11.8, "HSE06": 15.0}}, "run_times": ["r²SCAN single point with spin, and hyperfine couplings, in VASP (161 atoms): 1,486 s on 16 vCPUs (Intel Xeon).", "LAK single point with spin, and hyperfine couplings, in VASP (161 atoms): 3,168 s on 16 vCPUs (AMD EPYC).", "HSE06 single point with spin, and hyperfine couplings, in VASP (161 atoms): 3,114 s on 32 vCPUs (Intel Xeon)."]}